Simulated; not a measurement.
{"formula": "Ti3NiAl2N", "space_group": "Fd-3m", "property": "vacancy", "of": {"defect": "Ni vacancy", "charge": 0}, "method": {"name": "r²SCAN supercell, relaxed in a fixed cell", "program": "dft", "known_error": "In 25 pure metals the vacancy's energy was 0.3 eV from the measured one on average and up to 1.1 eV off; no alloy or metallic compound was checked, and of magnetic compounds only two oxides, whose O vacancies were 0.3 and 0.9 eV too high."}, "notes": ["It is in a supercell of 56 atoms that repeats every 8.0 Å.", "In the compound the chemical potential of Ni is at most its element's, and wherever it is lower, the vacancy costs less by as much."], "values": {"formation_energy_with_its_atom_put_in_its_element_eV": 3.16, "the_same_with_no_atom_moved_eV": 3.39, "element_as": "ferromagnetic fcc Ni (space group Fm-3m)", "change_of_net_moment_muB": 0.0}, "structure": {"origin_choice": 2, "cell": {"a": 11.318}, "sites": [["Ti", "48f", 0.4397, 0.125, 0.125], ["Ni", "16c", 0, 0, 0], ["Al", "32e", 0.2074, 0.2074, 0.2074], ["N", "16d", 0.5, 0.5, 0.5]], "relaxed_in": "r²SCAN", "starting_structure": "a measured one from the Crystallography Open Database"}, "ground_state": {"method": "r²SCAN", "program": "dft", "energy_above_hull_meV_per_atom": 0, "magnetic_order": "none"}, "notes_on_the_results": {"notes": ["Relaxing moves the nearest atoms: 6 Al by 0.05 Å inwards.", "A learned potential (PET-OMat) gave DFT its first guess, and found no other low minimum by pushing the atoms around this vacancy."]}, "run_times": {"this_property": ["The learned potential PET-OMat, relaxations of a supercell with a vacancy (55 atoms, 1 defect position): 43 s on 16 vCPUs (AMD EPYC).", "r²SCAN relaxation in a fixed cell, 2 runs (25 k-points): 20 s (55 atoms, 5 steps) and 64 s (56 atoms, 4 steps) on 16 vCPUs.", "r²SCAN single point, 5 runs: from 14 s (55 atoms, 25 k-points) to 1.9 min (28 atoms, 392 k-points) on 16 vCPUs (AMD EPYC), summing to 4.6 min.", "r²SCAN single point (28 atoms, 50 k-points): 13 s on 4 vCPUs (AMD EPYC).", "Together these used 1.8 vCPU-hours.", "Its runs, timed or not, include those on the perfect crystal, but not any shared ones behind its element's energy."]}}